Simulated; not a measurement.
{"formula": "BaYZn2Ge2", "space_group": "P6_3/mmc", "property": "orbital make-up of the electronic states", "method": {"name": "r²SCAN, with Löwdin's projections of the states", "program": "our DFT code", "known_error": "In our tests on 61 crystals, our DFT code and VASP agreed within 0.05 eV on a centre and 1 point on a share nine times in ten, but another choice of orbitals often changes a share by 10 to 60% of itself, and typically moves a centre by 0.1 eV, or by 0.3 for an early metal's d and 0.7 for a metal's p."}, "notes": ["Our DFT code projects the states on free atoms' orbitals, made orthogonal by Löwdin's method, and our own script averages over energy, so counts and shares are approximate.", "A shell's centre is the mean energy of the middle 80% of its filled states, over all its element's atoms, and its marks are the means around their 10% and 90% points. Its count includes its share of the bonds, so a formally empty shell has one too.", "In our tests against measurement (in arXiv:1505.05245 and arXiv:2007.11150), r²SCAN put the d states of Zn and Cd 1.6 to 3.2 eV too high.", "Energies are from the Fermi level, and states are counted down to −17 eV. A shell may have gaps between its marks, so its centre is a mean and needn't be a level. Weight in a distant band can pull a mark far out, and the centre too.", "Densities of states are of both spins, and are converged to about 5%, except beside narrow peaks and in dips. Those at the Fermi level are averaged over about 0.1 eV, so beside a steep edge they take in its tail.", "The rest of the states lies in shells that aren't named, such as most elements' outer s, or in no orbital, as between the atoms. Most metals' empty p shells aren't projected on, so their neighbours' counts and shares take in part of that weight.", "The empty d shell of Ba is projected on for the shares, and not for the counts.", "The d shells of Ba and Y are wide enough to take in part of the neighbours' states, so their weight in the filled states and at the Fermi level can be too high.", "These states are calculated without spin–orbit coupling, which would split Ba 5p."], "caution": "The crystal's structure or ground state is in some doubt; see the notes after the results.", "structure": {"cell": {"a": 4.26, "c": 18.04}, "sites": [["Ba", "2b", 0, 0, 0.25], ["Y", "2a", 0, 0, 0], ["Zn", "4f", "1/3", "2/3", 0.1061], ["Ge", "4f", "1/3", "2/3", 0.609]], "relaxed_in": "r²SCAN", "starting_structure": "a calculated one, made by putting other elements into a structure from the Materials Project or the Crystallography Open Database and relaxing it with the learned potential PET-OMat"}, "values": {"filled_shells": {"Ba 5p": {"electrons_per_atom": 6.0, "centre_eV": -13.94, "lower_mark_eV": -14.2, "upper_mark_eV": -13.5}, "Y 4d": {"electrons_per_atom": 2.2, "centre_eV": -2.59, "lower_mark_eV": -7.8, "upper_mark_eV": -0.3}, "Zn 3d": {"electrons_per_atom": 9.9, "centre_eV": -7.75, "lower_mark_eV": -8.0, "upper_mark_eV": -7.4}, "Ge 4s": {"electrons_per_atom": 1.6, "centre_eV": -8.81, "lower_mark_eV": -10.0, "upper_mark_eV": -4.6}, "Ge 4p": {"electrons_per_atom": 3.9, "centre_eV": -2.52, "lower_mark_eV": -5.7, "upper_mark_eV": -1.1}}, "states_at_the_fermi_level_per_eV_per_atom": 0.37, "mean_states_per_eV_per_atom_in_ranges_from_the_fermi_level": {"−1.5 to 0 eV": 0.43, "−0.3 to 0 eV": 0.38, "0 to 0.3 eV": 0.51, "0 to 1.5 eV": 0.36}, "shares_at_the_fermi_level_percent": {"Y 4d": 36, "Ba 5d": 34, "Ge 4p": 13, "Zn 3d": 1, "Ge 4s": 1, "the rest": 16}, "states_at_the_fermi_level_per_eV_per_atom_of_its_element": {"Ba 5d": 0.75, "Y 4d": 0.79, "Zn 3d": 0.009, "Ge 4s": 0.007, "Ge 4p": 0.14}}, "ground_state": {"method": "r²SCAN", "program": "our DFT code", "energy_above_hull_meV_per_atom": 28, "magnetic_order": "ferromagnetic"}, "notes_on_the_results": {"notes": ["Within 1.5 eV of the Fermi level the density of states, per eV and atom and averaged over about 0.1 eV, is highest (1.21) at −1.30 eV. It stays above half of that from −1.48 to −1.12 eV. Within 1.5 eV of the Fermi level it is lowest (0.077) at −0.70 eV.", "The remaining notes are on the crystal's structure and ground state.", "DFT often gives a metal weak moments that the real one lacks, so this one's may not be real."]}, "run_times": {"this_property": ["Our DFT code, r²SCAN single point with density of states, 2 runs (12 atoms, 300 k-points, 1,296-point k-mesh for the density of states, spin-polarised): 47 s each on 16 vCPUs (AMD EPYC).", "Of these, the runs added for the analysis of the shells (methods run: r²SCAN) used 13 vCPU-minutes.", "Of these, the runs added for the analysis of the Fermi level (methods run: r²SCAN) used 13 vCPU-minutes.", "A calculation may also rest on runs that weren't added for it."]}}